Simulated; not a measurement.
{"title": "Diffusion of Ge through Nb₄N₃, by Nb vacancies", "series": ["Ge in conducting nitrides, on a metal's site", "Guests in Nb₄N₃, on the Nb site"], "method": "Plane-wave PAW DFT in our DFT code, in a neutral periodic cell of the ideal crystal, of fixed size, at 0 K, with no zero-point energy or spin–orbit coupling. The learned potential PET-OMat-S 1.0 proposed starting structures, and gives none of the values. r²SCAN relaxed them with quicker settings: a 2×2×2 k-mesh, a smearing of 0.2 eV, coarser grids, larger cores for a host's late metals, and plane waves that fade out around 390 eV. r²SCAN's energies are single points at those structures, on a 6×6×6 mesh (interpolated from a coarser one) with that cutoff at 510 eV and a search for lower electronic and magnetic states, and are extrapolated from a smearing of 0.1 eV to none. PBEsol, RPBE and optB86b-vdW gave single points on the coarse mesh, with spin only where r²SCAN has moments and with those structures stretched to each one's own lattice, and take r²SCAN's correction for the mesh.", "search": "The potential found 26 forms and tried 98 paths between them. r²SCAN then made 26 relaxations, screened the saddles that could matter by single points, and made 19 climbing-image elastic bands, from bent starts. No saddle's vibrations were calculated. The search allows one vacancy, within 5.5 Å of the guest, and at most one host atom on a wrong site, so it leaves out clusters of vacancies. This is diffusion through the perfect lattice, while in a real film grain boundaries are often much faster.", "definitions": "The migration barrier is the highest saddle of the lowest path found on which the guest can travel without end, over the defect's lowest form. The pair has to travel as a whole, so the vacancy must also get round the guest, or leave it and come back. A binding energy is positive where the two attract. The activation energies are the highest saddle over the lone guest on its site, with and without the cost of making the vacancy, and hold at low temperature while few guests are paired. But where a vacancy costs less than the binding energy, most guests on these sites are paired in equilibrium, so the one with equilibrium vacancies counts from the pair, and equals the migration barrier. Clusters aren't allowed for. A guest that prefers another sort of site has to pay that difference too. A removed host atom goes to a reservoir at either of two limits. Each is where the host meets that pure element (body-centred cubic Nb; N₂ gas) or, if that comes first, where the other element's vacancies cost nothing. Each method has its own limits, which are named as in r²SCAN. These are outer bounds, which ignore antisites, the host's other compounds and any that the guest would form. A relaxation volume is by how much the defect would swell the crystal at a fixed shape (which the bulk modulus also assumes), and directions are on the conventional cell's three axes.", "known_errors": "Against measurements, the main method's activation energies with equilibrium vacancies, taken at a pure element's chemical potential or midway between the two and not at these records' narrower limits, were 51% off on average (2.25 eV, and at worst 101% too high, for Mo in MoSi₂) for 10 cases in TiC, ZrC, NbC, NiAl, MoSi₂, TiSi₂, CoSi₂ and TiN, and 9 were too high. That misses our mark for the values. The other functionals erred alike. The cell's size and the search's limits explain a part. The rest, which wasn't tested, is probably that real samples are off stoichiometry, and diffuse by clusters of defects or along boundaries. So diffusion in a real film may be many decades faster. The barrier wasn't checked apart from the other terms. In tests, a final mesh 1.6 times as dense moved 9 barriers by 0.01 eV on average (0.4% of their size, and 0.03 eV at most), and 21 vacancies' formation energies by 0.03 eV on average (1.4% of their size, and 0.13 eV at most). Cells of twice the size moved 14 barriers by 0.09 eV on average (3.0% of their size, and 0.39 eV at most), and 12 vacancies' formation energies by 0.07 eV on average (2.3% of their size, and 0.29 eV at most). VASP in our DFT code's place moved 7 barriers by 0.01 eV on average (0.3% of their size, and 0.02 eV at most), and 4 vacancies' formation energies by 0.01 eV on average (0.3% of their size, and 0.02 eV at most). The search can miss a lower path or form. Of 53 routes that a test searched again, twice as hard and with other potentials, 4 ended with a saddle or a resting form over 0.1 eV lower, and 2 with one that much higher, by up to 23% of the barrier. Binding energies are less sure in proportion. The denser mesh moved 7 of them by 0.03 eV on average (9% of their size, and 0.06 eV at most), and the larger cells moved 10 by 0.04 eV (10%, and 0.14 eV at most).", "host": {"name": "Nb₄N₃", "structure": "Nb₄N₃ type, which is rock salt with ordered vacancies on a quarter of the nitrogen sites", "space_group": "I4/mmm (139)", "r²SCAN lattice constants, Å": [4.396, 4.396, 8.615], "r²SCAN bulk modulus, GPa": 299, "supercell": "112 sites, at least 12.31 Å from their images", "formation energy, eV per atom": {"r²SCAN": -1.13, "PBEsol": -1.17, "RPBE": -0.84, "optB86b-vdW": -1.16}, "r²SCAN mean Bader charges, e": {"Nb": 1.36, "N": -1.82}, "r²SCAN chemical potentials, in eV from the pure elements'": {"Nb-rich (where N vacancies cost nothing)": {"Nb": -0.1, "N": -2.51}, "N-rich (where Nb vacancies cost nothing)": {"Nb": -1.73, "N": -0.34}}}, "values": {"migration barrier, eV": {"r²SCAN": 3.63, "PBEsol": 3.31, "RPBE": 3.26, "optB86b-vdW": 3.37}, "vacancy's formation energy, eV": {"against pure Nb": {"r²SCAN": 1.73, "PBEsol": 2.21, "RPBE": 1.45, "optB86b-vdW": 2.07}, "Nb-rich (where N vacancies cost nothing)": {"r²SCAN": 1.63, "PBEsol": 2.2, "RPBE": 1.37, "optB86b-vdW": 2.05}, "N-rich (where Nb vacancies cost nothing)": {"r²SCAN": 0.0, "PBEsol": 0.16, "RPBE": 0.0, "optB86b-vdW": 0.04}}, "activation energy with equilibrium vacancies, eV": {"Nb-rich (where N vacancies cost nothing)": {"r²SCAN": 4.83, "PBEsol": 5.28, "RPBE": 4.31, "optB86b-vdW": 5.12}, "N-rich (where Nb vacancies cost nothing)": {"r²SCAN": 3.63, "PBEsol": 3.31, "RPBE": 3.26, "optB86b-vdW": 3.37}}, "binding energy of the lowest pair, eV": {"r²SCAN": 0.43, "PBEsol": 0.22, "RPBE": 0.32, "optB86b-vdW": 0.3}, "activation energy at a fixed concentration of vacancies, eV": {"r²SCAN": 3.2, "PBEsol": 3.09, "RPBE": 2.94, "optB86b-vdW": 3.07}, "the path's highest hop that moves the guest": {"in which": "the guest moves 4.19 Å", "its top over the lowest pair, eV": {"r²SCAN": 2.44, "PBEsol": 2.07, "RPBE": 2.26, "optB86b-vdW": 2.22}}, "directions": "That barrier is for travel within the (0 0 1) plane or any equivalent. A vacancy that goes further than 5.5 Å from the guest wasn't tried, and might open more directions at that barrier.", "migration barrier in all three dimensions (an upper bound), eV": {"r²SCAN": 4.12, "PBEsol": 3.83, "RPBE": 3.8, "optB86b-vdW": 3.92}, "agreement": "r²SCAN, PBEsol, RPBE and optB86b-vdW put the migration barrier from 3.26 to 3.63 eV, a spread of 10% of r²SCAN's value."}, "rates": {"about": "Each is log₁₀ of a rate in s⁻¹, as ν exp(−E/kT) with that functional's energy. ν is 5.7 THz, the frequency in a sine-shaped well of the limiting hop's r²SCAN height, length and mass. That leaves out the entropy and the number of equivalent hops, which can add two or more decades, and an error of 0.1 eV is 0.75 decades at 400 °C.", "one pair's passages over the highest saddle": {"100 °C": {"r²SCAN": -36.3, "PBEsol": -32.0, "RPBE": -31.3, "optB86b-vdW": -32.8}, "400 °C": {"r²SCAN": -14.4, "PBEsol": -12.0, "RPBE": -11.6, "optB86b-vdW": -12.5}, "800 °C": {"r²SCAN": -4.3, "PBEsol": -2.8, "RPBE": -2.5, "optB86b-vdW": -3.1}}}, "the lowest form, in r²SCAN": {"form": "The guest lies off the sites, 2.07 Å from the nearest. Empty sites: Nb (2.1 Å from the guest), Nb (2.1 Å from the guest).", "guest's nearest atoms' distances, Å": {"Nb": [2.42, 2.42, 2.42, 2.42], "N": [3.12, 3.12, 3.12, 3.12, 3.12, 3.12, 3.12, 3.12]}, "guest's Bader charge, e": -0.41, "guest's Bader volume, Å³": 18.6, "guest's moment, μB": 0.0, "relaxation volume, Å³": 2.9, "atoms around the guest (x y z from it, Å)": "Nb 0.00 -2.42 0.00; Nb 2.42 0.00 0.00; Nb -2.42 0.00 0.00; Nb 0.00 2.42 0.00; N 0.00 -2.25 2.16; N 2.25 0.00 2.16; N -2.25 0.00 2.16; N 0.00 2.26 2.16; N 0.00 -2.25 -2.16; N 0.00 2.25 -2.16; N -2.25 0.00 -2.16; N 2.26 0.00 -2.16; N -2.23 -2.23 0.00; N 2.23 -2.23 0.00; N -2.23 2.23 0.00; N 2.23 2.23 0.00"}, "the highest saddle, in r²SCAN": {"on a hop in which": "an atom of Nb moves 1.72 Å", "that atom's nearest atoms' distances, Å": {"N": [1.95, 2.04, 2.4]}, "guest's nearest atoms' distances, Å": {"Nb": [2.48, 2.48, 2.48, 2.49, 2.81, 2.87], "N": [2.67, 2.69, 2.74, 2.82]}, "guest's Bader charge, e": -0.58, "guest's Bader volume, Å³": 16.3, "guest's moment, μB": 0.0, "relaxation volume, Å³": 5.3, "atoms around the guest (x y z from it, Å)": "Nb 0.00 2.32 -0.87; Nb 2.35 0.02 -0.81; Nb -2.35 0.01 -0.79; Nb -0.01 -2.35 -0.82; N -2.29 0.01 1.37; N 0.00 -2.32 1.36; N 2.34 -0.14 1.41; Nb 1.30 1.51 1.98; N -0.30 2.45 1.35; Nb -0.02 -0.02 -2.87; N 2.21 2.21 -0.87; N 2.21 -2.22 -0.86; N -2.23 -2.23 -0.83; N -2.24 2.22 -0.89; N 0.08 -0.01 3.38; Nb -2.19 -2.19 1.40; Nb 2.19 -2.28 1.36; Nb -2.32 2.21 1.30"}, "path": {"about": "Energies here are r²SCAN's with the quicker settings, over form A, which is the lowest with the final ones. These hops can be repeated without end, and each round advances the guest by 2.2 Å along [1 0 0] on average.", "forms": {"A": {"energy, eV": 0.0, "form": "The guest lies off the sites, 2.07 Å from the nearest. Empty sites: Nb (2.1 Å from the guest), Nb (2.1 Å from the guest)."}, "B": {"energy, eV": 0.86, "form": "The guest lies off the sites, 1.35 Å from the nearest. Empty sites: Nb (1.4 Å from the guest), Nb (3.4 Å from the guest)."}, "C": {"energy, eV": 3.39, "form": "The guest lies off the sites, 1.26 Å from the nearest. Empty or shared sites: Nb (1.3 Å from the guest), Nb (3.4 Å from the guest), Nb (4.1 Å from the guest). An atom of Nb (2.6 Å from the guest) lies off the sites, 1.94 Å from an atom of N."}, "D": {"energy, eV": 1.75, "form": "The guest lies off the sites, 1.42 Å from the nearest. Empty sites: Nb (1.4 Å from the guest), Nb (4.3 Å from the guest)."}}, "hops": [{"from": "B", "to": "C", "in which": "an atom of Nb moves 1.72 Å", "top, eV": 3.53}, {"from": "C", "to": "D", "in which": "an atom of Nb moves 1.72 Å", "top, eV": 3.59}, {"from": "D", "to": "C", "in which": "an atom of Nb moves 1.72 Å", "top, eV": 3.59}, {"from": "C", "to": "B", "in which": "an atom of Nb moves 1.72 Å", "top, eV": 3.53}, {"from": "B", "to": "B", "in which": "the guest moves 4.19 Å", "top, eV": 2.36}]}, "run_times": ["r²SCAN relaxation of the perfect supercell, in our DFT code (112 atoms): 61 s on 16 vCPUs (AMD EPYC).", "r²SCAN single points at the full cutoff, on the fine mesh with a search for lower electronic states, and on the coarse mesh, in our DFT code, 2 runs (111 to 112 atoms): 877 to 1,091 s each on 16 vCPUs (AMD EPYC).", "single points in PBEsol, RPBE, optB86b-vdW, in our DFT code, 2 runs (111 to 112 atoms): 123 to 143 s each on 8 vCPUs (AMD EPYC).", "relaxations of a reference crystal or molecule in each functional, in our DFT code, 8 runs (1 to 8 atoms): 7 to 106 s each on 8 vCPUs (AMD EPYC).", "a search for forms and paths with the learned potential PET-OMat-S 1.0, which only proposes structures (111 atoms): 545 s on 8 vCPUs (Intel Xeon).", "a stretch of the search for the lowest path, which is many r²SCAN relaxations and elastic bands, in our DFT code (111 atoms): 418 s on one H100.", "r²SCAN single points at the full cutoff, on the fine mesh with a search for lower electronic states, and on the coarse mesh, in our DFT code, 6 runs (111 to 112 atoms): 39 to 55 s each on one H100.", "single points in PBEsol, RPBE, optB86b-vdW, in our DFT code, 2 runs (111 to 112 atoms): 10 to 26 s each on one H100.", "a search for single sites' forms with the learned potential PET-OMat-S 1.0, which only proposes structures, 2 runs (111 to 112 atoms): 155 to 933 s each on 4 vCPUs (AMD EPYC).", "r²SCAN relaxations of one site, in our DFT code, 2 runs (111 to 112 atoms): 368 to 590 s each on 8 vCPUs (AMD EPYC, AMD EPYC 9755)."]}